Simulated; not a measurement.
{"material": "amorphous SiO₂/largely crystalline HfO₂ with an oxide layer of 75% Ge and 25% Po", "family": "dipole layers between amorphous silica and largely crystalline hafnia", "design": {"dopant": "Po", "codopant": "Ge", "share": 75}, "added_cations_1e14_per_cm2": {"Ge": 5.44, "Po": 1.81}, "method": "Learned potentials made this structure. NEP89 quenched the two films, and PET-MAD relaxed them, and then, with every mass set to 25 u, melted the middle of the stack at 5000 K, held it at 3200 K for 4.5 ps, cooled it to 1400 K in 9 ps and then to 100 K, and relaxed it. r²SCAN at 500 eV (PAW, Γ point, dipole correction) then relaxed it for up to 12 steps, towards 0.12 eV/Å. Atoms tagged 0 stayed where the potentials put them, and those tagged 2 moved as one body. The undoped stacks' and crystalline oxides' values were calculated beforehand in the DFT code, with the same PAW files. A threshold shift is the vacuum step of a blank, which is the same stack with a layer of HfO₂, less this stack's.", "check_against_measurements": "This method missed its check: for six elements, differences between mean shifts were 0.32 V off, where 0.25 was allowed and predicting no change gives 0.44. That supports a large change's direction, and not its size. The other quantities are unchecked. No measured shift was compared for Ge. No measured shift was compared for Po.", "limits": "There is no silicon channel, gate metal or fixed charge, and the layer was put at the interface by hand. The potentials have no explicit long-range electrostatics. PET-MAD's energies favour large dipoles more than r²SCAN's do, so it probably exaggerates differences between layers. The slab's free faces can set its gap. The melt's height is fixed by an assumed volume for each oxide, which the added thickness mostly repeats.", "note": "This is one small glass. Its step scatters from glass to glass by 0.6 to 1.2 V, depending on the layer, so only the mean of many is a prediction. A state's shares are as the DFT code divides it among the atoms, and another division would give other shares.", "zero_of_the_shifts": "The blank only adds HfO₂ to HfO₂, which should shift nothing, yet its vacuum step lies 0.26 ± 0.05 V from that of the stack with no layer, for an unknown cause. So the zero of these shifts is unsure by about that much, and those from the blank were mostly more negative than the measured ones.", "threshold_shift_of_all_cells_V": {"mean": -0.609, "standard_error": 0.074, "cells": 126, "mean_from_the_stack_with_no_layer": -0.348}, "r2SCAN": {"vacuum_step_hafnia_less_silica_eV": -0.116, "slab_gap_eV": 2.424, "highest_filled_state_shares": {"O": 0.93, "Si": 0.0, "Hf": 0.06, "Po": 0.01, "Ge": 0.0}, "lowest_empty_state_shares": {"O": 0.46, "Si": 0.01, "Hf": 0.02, "Po": 0.49, "Ge": 0.02}, "threshold_shift_V": -1.267, "largest_force_left_eV_per_angstrom": 0.306, "dopants": {"Ge": {"effective_coordination_number": 4.12, "oxygen_bond_angstrom": 1.767, "share_of_its_oxygens_on_Si": 0.35, "share_of_its_oxygens_on_Hf": 0.52}, "Po": {"effective_coordination_number": 3.11, "oxygen_bond_angstrom": 2.012, "share_of_its_oxygens_on_Si": 0.0, "share_of_its_oxygens_on_Hf": 0.86}}, "Si_O_Si_bridges": 43, "oxygens_on_one_Si": 10, "O_O_bonds": 0}, "structure_from_the_learned_potentials": {"cell_angstrom": [10.5, 10.5, 29.0], "elements": "O O O O O O O O Si O Si O O O Si O Si O O Si O Si O O Si Si Si O O O Si O O O Si O Si O O O Si O O O O O O O O Si Si Si Si O Si O O O O Si O O Si O Si O Si O O O Si Si Hf O O Hf Hf O O O O Hf O O O O O Hf O Hf O O O O Hf O O Hf O Hf O Hf O O O O O O Hf O O O O Hf Hf Hf O Hf O O Hf O O O Hf O Hf O O O Hf Hf O O Hf O Hf O O O Hf O Hf O O O O O Po O O Ge O O O Ge O Ge O Ge O O O Ge O O Ge Po", "tags": "001010101101101100101000000111100101010101101000101000101111001110101011212122221212212111121121211212122211222212112122112122122122112111121211111111111111111111111111", "positions_angstrom": [[5.346, 7.885, 5.416], [6.791, 5.822, 5.817], [7.866, 9.985, 10.431], [0.037, 2.566, 6.632], [5.238, 6.006, 11.083], [3.437, 4.273, 8.051], [0.193, 8.346, 13.594], [1.665, 0.792, 5.664], [4.562, 9.787, 11.166], [7.155, 2.021, 9.852], [1.586, 2.216, 6.426], [0.036, 6.175, 12.24], [1.476, 10.224, 9.676], [2.336, 8.826, 7.162], [8.113, 0.771, 9.427], [1.72, 2.518, 9.974], [7.77, 0.373, 6.265], [4.191, 5.452, 5.792], [7.217, 5.169, 9.711], [1.474, 7.513, 7.639], [8.185, 4.399, 12.056], [8.383, 5.905, 6.086], [7.542, 0.557, 7.86], [5.347, 9.317, 7.612], [9.937, 8.491, 5.876], [5.214, 8.133, 8.727], [2.143, 9.734, 5.801], [1.708, 0.084, 14.326], [5.832, 9.139, 11.938], [4.194, 8.727, 9.915], [0.8, 1.142, 10.249], [5.153, 6.782, 7.812], [8.458, 3.424, 7.951], [2.617, 2.307, 13.342], [2.932, 2.97, 8.866], [5.139, 0.582, 10.44], [5.375, 6.476, 6.214], [7.669, 7.266, 11.544], [8.534, 5.994, 7.711], [1.982, 8.135, 11.647], [9.028, 3.075, 6.453], [5.837, 9.26, 14.859], [9.807, 4.788, 9.824], [8.937, 9.77, 5.966], [10.294, 8.457, 10.825], [9.098, 7.178, 5.339], [3.725, 9.862, 5.36], [1.899, 6.135, 6.859], [9.736, 1.182, 9.678], [8.52, 4.809, 8.822], [6.68, 6.472, 10.499], [2.922, 4.879, 6.62], [5.168, 9.394, 5.984], [10.449, 7.977, 7.33], [7.419, 8.924, 11.608], [0.84, 8.941, 5.097], [6.557, 7.771, 9.516], [0.931, 0.866, 11.871], [8.222, 9.237, 12.999], [2.195, 0.749, 12.918], [6.382, 10.398, 5.551], [2.355, 1.893, 7.812], [1.327, 8.702, 10.224], [4.367, 2.792, 9.674], [5.634, 2.107, 10.447], [8.192, 1.866, 5.756], [6.921, 3.704, 12.841], [2.261, 3.598, 5.828], [1.686, 7.48, 9.214], [8.988, 4.465, 5.602], [0.468, 7.718, 12.144], [4.668, 5.671, 12.582], [3.902, 2.407, 23.478], [8.976, 9.435, 15.53], [2.612, 4.16, 23.848], [7.269, 3.307, 16.143], [1.236, 4.158, 22.378], [0.114, 9.409, 22.082], [7.894, 5.902, 21.887], [7.888, 9.404, 21.887], [3.57, 5.725, 17.819], [3.898, 9.407, 23.479], [7.93, 1.219, 16.127], [5.367, 5.908, 22.08], [5.052, 7.657, 23.899], [6.693, 4.14, 20.342], [2.64, 9.407, 21.895], [10.433, 5.696, 15.79], [1.298, 4.706, 14.677], [0.202, 3.884, 18.647], [1.617, 2.266, 18.294], [7.858, 7.656, 23.84], [9.058, 4.404, 19.548], [0.654, 7.9, 16.426], [1.235, 7.66, 22.38], [6.763, 7.702, 20.289], [2.607, 0.657, 23.85], [3.067, 9.377, 19.876], [1.419, 7.546, 20.073], [3.904, 5.907, 23.476], [7.084, 2.686, 17.958], [6.487, 4.158, 22.373], [6.724, 9.568, 17.943], [10.299, 7.66, 23.903], [5.054, 4.157, 23.9], [2.61, 7.66, 23.851], [9.708, 2.006, 18.96], [0.484, 5.71, 17.755], [9.147, 9.407, 23.471], [2.644, 5.911, 21.894], [0.116, 2.409, 22.082], [5.363, 9.409, 22.083], [1.393, 4.31, 20.137], [9.148, 2.408, 23.472], [6.035, 10.466, 16.361], [2.023, 9.503, 16.089], [5.05, 0.658, 23.902], [3.156, 2.343, 19.785], [7.857, 0.66, 23.836], [10.297, 0.658, 23.9], [0.279, 7.895, 18.444], [4.354, 2.5, 18.145], [7.86, 4.16, 23.849], [5.33, 4.185, 16.151], [6.48, 0.659, 22.37], [7.89, 2.416, 21.888], [7.799, 9.301, 19.57], [0.119, 5.91, 22.087], [10.301, 4.156, 23.902], [3.866, 0.2, 16.474], [1.233, 0.658, 22.378], [9.148, 5.906, 23.474], [0.426, 0.558, 16.713], [6.605, 5.655, 18.069], [6.482, 7.659, 22.37], [4.018, 7.659, 19.852], [3.088, 5.865, 19.807], [3.225, 8.179, 15.429], [5.942, 2.79, 11.889], [2.642, 2.405, 21.896], [7.622, 5.901, 19.719], [5.364, 2.409, 22.082], [7.819, 2.551, 19.728], [4.062, 0.549, 19.945], [5.635, 6.857, 15.966], [3.408, 10.379, 12.194], [8.95, 7.393, 19.027], [1.866, 9.504, 18.176], [9.619, 0.815, 15.147], [9.244, 4.162, 16.329], [8.913, 6.672, 14.862], [4.806, 7.85, 14.832], [5.656, 1.847, 15.638], [7.563, 2.998, 14.119], [9.83, 9.767, 18.904], [1.908, 3.944, 13.2], [1.427, 0.601, 20.218], [9.045, 8.267, 14.225], [0.472, 3.595, 12.228], [0.449, 0.725, 18.688], [5.864, 4.858, 13.322], [3.949, 4.154, 20.168], [7.166, 0.658, 20.198], [5.151, 5.66, 17.134], [4.489, 7.089, 13.312], [3.233, 4.879, 12.517], [9.817, 4.73, 11.577], [3.824, 2.422, 16.288]]}, "structure_after_r2SCAN": {"cell_angstrom": [10.5, 10.5, 29.0], "elements": "O O O O O O O O Si O Si O O O Si O Si O O Si O Si O O Si Si Si O O O Si O O O Si O Si O O O Si O O O O O O O O Si Si Si Si O Si O O O O Si O O Si O Si O Si O O O Si Si Hf O O Hf Hf O O O O Hf O O O O O Hf O Hf O O O O Hf O O Hf O Hf O Hf O O O O O O Hf O O O O Hf Hf Hf O Hf O O Hf O O O Hf O Hf O O O Hf Hf O O Hf O Hf O O O Hf O Hf O O O O O Po O O Ge O O O Ge O Ge O Ge O O O Ge O O Ge Po", "tags": "001010101101101100101000000111100101010101101000101000101111001110101011212122221212212111121121211212122211222212112122112122122122112111121211111111111111111111111111", "positions_angstrom": [[5.346, 7.885, 5.416], [6.791, 5.822, 5.817], [7.851, 9.996, 10.446], [0.037, 2.566, 6.632], [5.166, 6.035, 10.976], [3.437, 4.273, 8.051], [0.04, 8.344, 13.585], [1.665, 0.792, 5.664], [4.536, 9.784, 11.118], [7.136, 2.024, 9.847], [1.586, 2.216, 6.426], [-0.006, 6.164, 12.234], [1.409, 10.199, 9.639], [2.336, 8.826, 7.162], [8.092, 0.773, 9.43], [1.702, 2.507, 9.954], [7.77, 0.373, 6.265], [4.191, 5.452, 5.792], [7.206, 5.158, 9.702], [1.474, 7.513, 7.639], [8.179, 4.274, 12.039], [8.383, 5.905, 6.086], [7.542, 0.557, 7.86], [5.347, 9.317, 7.612], [9.937, 8.491, 5.876], [5.214, 8.133, 8.727], [2.143, 9.734, 5.801], [1.674, 0.032, 14.229], [5.791, 9.135, 11.902], [4.174, 8.71, 9.885], [0.768, 1.136, 10.215], [5.153, 6.782, 7.812], [8.458, 3.424, 7.951], [2.604, 2.268, 13.242], [2.932, 2.97, 8.866], [5.135, 0.563, 10.378], [5.375, 6.476, 6.214], [7.61, 7.235, 11.535], [8.534, 5.994, 7.711], [1.887, 8.167, 11.661], [9.028, 3.075, 6.453], [5.606, 9.218, 14.82], [9.796, 4.799, 9.825], [8.937, 9.77, 5.966], [10.21, 8.413, 10.788], [9.098, 7.178, 5.339], [3.725, 9.862, 5.36], [1.899, 6.135, 6.859], [9.708, 1.192, 9.649], [8.52, 4.809, 8.822], [6.643, 6.465, 10.461], [2.922, 4.879, 6.62], [5.168, 9.394, 5.984], [10.449, 7.977, 7.33], [7.373, 8.904, 11.59], [0.84, 8.941, 5.097], [6.575, 7.785, 9.49], [0.872, 0.844, 11.825], [8.15, 9.162, 13.004], [2.152, 0.712, 12.85], [6.382, 10.398, 5.551], [2.355, 1.893, 7.812], [1.247, 8.687, 10.216], [4.35, 2.79, 9.689], [5.618, 2.091, 10.454], [8.192, 1.866, 5.756], [6.87, 3.695, 12.854], [2.261, 3.598, 5.828], [1.665, 7.472, 9.216], [8.988, 4.465, 5.602], [0.378, 7.725, 12.141], [4.613, 5.677, 12.48], [3.508, 2.158, 23.25], [8.67, 9.173, 15.532], [2.219, 3.911, 23.62], [6.932, 3.26, 16.188], [0.842, 3.91, 22.151], [-0.28, 9.16, 21.854], [7.5, 5.653, 21.66], [7.494, 9.155, 21.659], [3.425, 5.587, 17.664], [3.504, 9.158, 23.251], [7.682, 1.079, 16.008], [4.973, 5.659, 21.853], [4.659, 7.408, 23.672], [6.305, 3.908, 20.074], [2.246, 9.158, 21.668], [10.366, 5.541, 15.735], [1.29, 4.573, 14.635], [-0.205, 3.643, 18.389], [1.186, 2.037, 18.068], [7.464, 7.407, 23.612], [8.703, 4.123, 19.404], [0.392, 7.595, 16.217], [0.842, 7.411, 22.152], [6.411, 7.394, 20.014], [2.214, 0.408, 23.622], [2.724, 9.191, 19.684], [1.025, 7.344, 19.912], [3.51, 5.658, 23.248], [6.578, 2.235, 17.786], [6.093, 3.909, 22.146], [6.42, 9.353, 17.808], [9.905, 7.411, 23.676], [4.66, 3.908, 23.673], [2.216, 7.411, 23.624], [9.272, 1.751, 18.724], [0.4, 5.529, 17.703], [8.753, 9.158, 23.243], [2.25, 5.662, 21.667], [-0.278, 2.16, 21.854], [4.969, 9.16, 21.856], [1.045, 3.993, 19.916], [8.755, 2.159, 23.244], [5.748, 10.419, 16.34], [1.808, 9.332, 15.927], [4.656, 0.409, 23.675], [2.73, 2.209, 19.572], [7.463, 0.411, 23.608], [9.903, 0.409, 23.672], [-0.033, 7.664, 18.269], [3.882, 2.524, 17.898], [7.466, 3.911, 23.621], [4.948, 4.053, 15.813], [6.086, 0.41, 22.143], [7.497, 2.167, 21.66], [7.488, 9.022, 19.41], [-0.275, 5.661, 21.859], [9.907, 3.907, 23.674], [3.584, 0.066, 16.374], [0.84, 0.41, 22.15], [8.754, 5.657, 23.246], [0.109, 0.302, 16.523], [6.568, 5.041, 17.569], [6.089, 7.41, 22.142], [3.619, 7.449, 19.698], [2.678, 5.65, 19.586], [3.019, 7.982, 15.33], [5.922, 2.73, 11.912], [2.248, 2.156, 21.669], [7.291, 5.61, 19.483], [4.97, 2.16, 21.855], [7.421, 2.266, 19.541], [3.664, 0.403, 19.689], [5.489, 6.782, 15.924], [3.366, 10.377, 12.1], [8.626, 7.103, 18.787], [1.575, 9.203, 17.954], [9.251, 0.527, 15.021], [9.182, 3.982, 16.416], [8.815, 6.4, 14.683], [4.644, 7.774, 14.793], [5.385, 1.741, 15.446], [7.435, 3.047, 14.19], [9.485, 9.518, 18.702], [1.898, 3.9, 13.123], [1.028, 0.346, 19.981], [8.89, 8.051, 14.212], [0.46, 3.576, 12.159], [0.047, 0.519, 18.476], [5.85, 4.915, 13.192], [3.576, 3.976, 19.992], [6.81, 0.383, 20.01], [4.945, 5.45, 16.904], [4.406, 7.078, 13.224], [3.202, 4.845, 12.416], [9.782, 4.712, 11.578], [3.525, 2.253, 16.035]]}, "run_times": ["melt and quench of 2 cells with the learned potential PET-MAD, 64 runs (168 atoms): 3,401 to 5,595 s each on 4 vCPUs (AMD EPYC, Intel Xeon).", "r²SCAN relaxation, 128 runs (168 atoms): 415 to 2,333 s each on 16 vCPUs (AMD EPYC, Intel Xeon).", "HSE06 single point, 4 runs (168 atoms): 967 to 1,011 s each on 16 vCPUs (AMD EPYC)."]}